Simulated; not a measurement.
{"formula": "AgGa5S8", "space_group": "P-42m", "property": "lattice thermal conductivity", "of": {"temperature_K": 300}, "method": {"name": "the phonons' Boltzmann equation with three-phonon, four-phonon and isotope scattering, and wave-like tunnelling between branches, on forces from r²SCAN", "program": "The DFT code, phono3py 4.13 and FourPhonon 1.3, with our own scripts for the force constants", "known_error": "In our test of r²SCAN near 300 K on 44 crystals that are bonded in three dimensions, it lay typically 13% above single crystals' measured values and 50% above polycrystals', and one in ten was off by a factor of 2."}, "notes": ["The crystal is taken as perfectly ordered, and any mixing of its elements on one kind of site, as in a solid solution, would usually lower the conductivity, and greatly if their masses differ widely.", "The conductivity is a mean over directions, for the perfect lattice as it is at 0 K, whether or not that survives to this temperature.", "The force constants were fitted to the forces in 100 randomly displaced supercells, with Born charges found by perturbation theory with r²SCAN.", "The strongest bonds set the cubic forces' share, which says little of a loosely held atom.", "The carriers' medians are weighted by the heat that each mode carries, and that of the free path needn't be the product of the other two. These medians follow whichever modes still carry the heat, so more scattering can raise them.", "Branches are counted from the lowest at each wavevector.", "The phonons' mesh has 605 wavevectors, and a listed mode's share of the heat is that of all its equivalent wavevectors together. The modes nearest Γ also stand for the longer waves that the mesh misses, so their shares, and those of the lowest frequencies, depend on the mesh.", "Tunnelling between branches is in the conductivity, and is left out of the shares of the heat and of the medians.", "An element's sites are numbered in the order in which the structure lists them.", "Wavevectors q are in the reciprocal axes of the conventional cell.", "The remaining notes are on the crystal's structure and ground state.", "r²SCAN puts Cu's and Ag's filled d levels too high, so such a compound's gap is typically 0.6 to 1.1 eV too narrow, and can close."], "caution": "Some of these results are doubtful; see the notes after them.", "structure": {"cell": {"a": 5.202, "c": 11.288}, "sites": [["Ag", "1a", 0, 0, 0], ["Ga", "1b", 0.5, 0.5, 0.5], ["Ga", "4m", 0, 0.5, 0.2602], ["S", "4n", 0.2391, 0.2391, 0.3892], ["S", "4n", 0.2624, 0.2624, 0.854]], "relaxed_in": "r²SCAN", "starting_structure": "a calculated one, made by putting other elements into a structure from the Materials Project or the Crystallography Open Database and relaxing it with the learned potential PET-OMat"}, "values": {"conductivity_W_per_m_K": 4.0, "conductivity_by_axis_W_per_m_K": null, "isotopically_pure_conductivity_W_per_m_K": 4.0, "conductivity_in_100_nm_grains_W_per_m_K": 2.6, "frequency_below_which_heat_is_carried_in_100_nm_grains_cm-1": {"50%": 81, "90%": 131}, "percent_of_heat_by_the_lowest_three_branches_in_100_nm_grains": 31, "lattice_thermal_diffusivity_mm2_per_s": 2.3, "isochoric_heat_capacity_MJ_per_m3_K": 1.7, "heat_carriers": {"median_free_path_nm": 31, "median_speed_km_per_s": 2.0, "median_lifetime_ps": 13, "percent_of_heat_capacity_that_carries_half_the_heat": 1.3}, "frequency_below_which_heat_is_carried_cm-1": {"50%": 59, "90%": 117}, "percent_of_heat_by_frequency_cm-1": {"0 to 20": 19, "20 to 40": 25, "40 to 60": 7, "60 to 80": 13, "80 to 100": 18, "100 to 120": 10, "120 to 140": 4, "over 140": 5}, "percent_of_heat_by_branch": {"1": 22, "2": 15, "3": 13, "4": 7, "5": 4, "6": 4, "7 to 42": 36}, "modes_that_carry_the_most_heat": [{"branch": 1, "at": "q = (1/11, 0, 0)", "equivalent_wavevectors": 4, "frequency_cm-1": 13, "speed_km_per_s": 2.4, "lifetime_ps": 290, "percent_of_heat": 7.0}, {"branch": 3, "at": "q = (1/11, 0, 0)", "equivalent_wavevectors": 4, "frequency_cm-1": 25, "speed_km_per_s": 4.0, "lifetime_ps": 56, "percent_of_heat": 3.9}, {"branch": 1, "at": "q = (1/11, 0, 1/5)", "equivalent_wavevectors": 8, "frequency_cm-1": 17, "speed_km_per_s": 2.0, "lifetime_ps": 110, "percent_of_heat": 3.1}, {"branch": 2, "at": "q = (1/11, 0, 0)", "equivalent_wavevectors": 4, "frequency_cm-1": 20, "speed_km_per_s": 3.2, "lifetime_ps": 64, "percent_of_heat": 2.9}, {"branch": 2, "at": "q = (0, 0, 1/5)", "equivalent_wavevectors": 2, "frequency_cm-1": 12, "speed_km_per_s": 1.9, "lifetime_ps": 280, "percent_of_heat": 2.3}, {"branch": 1, "at": "q = (0, 0, 1/5)", "equivalent_wavevectors": 2, "frequency_cm-1": 12, "speed_km_per_s": 1.9, "lifetime_ps": 280, "percent_of_heat": 2.3}, {"branch": 3, "at": "q = (1/11, 0, 1/5)", "equivalent_wavevectors": 8, "frequency_cm-1": 32, "speed_km_per_s": 3.3, "lifetime_ps": 28, "percent_of_heat": 2.3}, {"branch": 2, "at": "q = (1/11, 1/11, 0)", "equivalent_wavevectors": 4, "frequency_cm-1": 22, "speed_km_per_s": 2.8, "lifetime_ps": 75, "percent_of_heat": 2.2}], "heat_capacity_weighted_anharmonic_linewidth_percent_of_frequency": 1.7, "cubic_forces_at_classical_thermal_displacements_percent_of_harmonic": 18, "four_phonon_percent_of_heat_carrying_phonons_scattering": 14, "tunnelling_percent_of_conductivity": 4}, "ground_state": {"method": "r²SCAN", "program": "dft", "energy_above_hull_meV_per_atom": 6, "magnetic_order": "none"}, "notes_on_the_results": {"notes": ["The values by direction aren't settled, since the mesh of phonons is too coarse for them.", "The conductivity would be 18% higher without four-phonon scattering, and 1% lower in the relaxation-time approximation.", "Our own correction for the longest sound waves, which phono3py's mesh samples poorly, gives 13% of the conductivity.", "The grains' walls are taken to scatter every phonon. The conductivity in grains includes 0.16 W/(m K) of tunnelling, which was calculated again with the walls' scattering added to the modes' widths.", "Tunnelling isn't calculated again for the mean values without four-phonon scattering and with one isotope of each element, but is held at 0.15 W/(m K).", "By the fitted force constants, the lowest optical mode at Γ is 47 cm⁻¹, moving the atoms mostly perpendicular to c, with 65% of its kinetic energy on Ag, 19% on Ga (16% on Ga2) and 16% on S (12% on S2); and the lowest mode of the waves that double the cell, at Z, is 23 cm⁻¹, moving the atoms mostly perpendicular to c, with 48% of its kinetic energy on Ga (37% on Ga2 and 11% on Ga1), 33% on S (18% on S1 and 15% on S2) and 19% on Ag. Under 40 cm⁻¹ the fit can be off by tens of cm⁻¹, and can hide a weak instability. A mode can be low because its atoms are heavy, so these shares needn't show which atom is held most loosely.", "A separate calculation of its harmonic spectrum, by frozen waves, found no imaginary mode at its own wavevectors."]}, "run_times": {"this_property": ["Drawing of randomly displaced supercells: 1 s on 4 vCPUs (AMD EPYC).", "r²SCAN single point, 97 runs: from 19 s (42 atoms, 12 k-points) to 3.0 min (56 atoms, 12 k-points) on 4 vCPUs, summing to 84 min.", "r²SCAN single point, 7 runs: from 9 s (42 atoms, 12 k-points) to 38 s (56 atoms, 2×2×2 k-mesh) on 16 vCPUs, summing to 2.5 min.", "r²SCAN DFPT permittivity and Born charges with their ground state (14 atoms, 75 k-points, further k-points of its own for the field's response): 1.9 min on 4 vCPUs (Intel Xeon 6975P-C).", "phono3py and FourPhonon, phonon Boltzmann transport with three-phonon scattering and randomly sampled four-phonon processes, after a fit of force constants to given forces (14 atoms, 605 three-phonon q-points): 3.4 min on 16 vCPUs (AMD EPYC).", "Together these used 7.3 vCPU-hours."]}}